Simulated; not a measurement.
{"formula": "Cs2TlCl5", "space_group": "Pnma", "property": "spin–orbit splittings at the band edges", "method": {"name": "r²SCAN with spin–orbit coupling", "program": "dft", "known_error": "In our tests on 11 semiconductors with no atom heavier than tellurium, r²SCAN's split-off energies were typically 5% under the measured ones (in Carrier and Wei, arXiv:cond-mat/0403409), while its gaps are usually too narrow, and its spin splittings have had only one test against measurement (Sakano et al., arXiv:1205.3005)."}, "notes": ["The bands, and so the gap, were made self-consistent with spin–orbit coupling, with no atom moved.", "The crystal has an inversion, which with time reversal keeps every level twofold, so no band's spins are split.", "The remaining notes are on the crystal's structure and ground state.", "The gap of a halide in r²SCAN+rVV10 is typically 25 to 35% too narrow, by our tests."], "structure": {"cell": {"a": 9.239, "b": 7.426, "c": 14.923}, "sites": [["Cs", "4c", 0.0319, 0.25, 0.2026], ["Cs", "4c", 0.3245, 0.25, 0.9211], ["Tl", "4c", 0.3107, 0.25, 0.5706], ["Cl", "4a", 0, 0, 0], ["Cl", "4c", 0.1978, 0.25, 0.4144], ["Cl", "4c", 0.4777, 0.25, 0.7033], ["Cl", "8d", 0.1537, 0.5096, 0.6246]], "relaxed_in": "r²SCAN+rVV10", "starting_structure": "a measured one from the Crystallography Open Database"}, "values": {"r²SCAN_gap_without_the_coupling_eV": 2.28, "r²SCAN_gap_with_the_coupling_eV": 2.29, "valence_top_at": "Γ", "conduction_bottom_at": "Γ", "valence_spin_splitting_meV": 0, "valence_spin_splitting_coefficient_α_eV_Å": 0, "conduction_spin_splitting_meV": 0, "conduction_spin_splitting_coefficient_α_eV_Å": 0}, "ground_state": {"method": "r²SCAN+rVV10", "program": "dft", "energy_above_hull_meV_per_atom": 0, "magnetic_order": "none"}, "notes_on_the_results": {"notes": ["Without the coupling, neither edge is a threefold level that lies clear of the other bands, so no split-off energy is given."]}, "run_times": {"this_property": ["r²SCAN single point (32 atoms, 12 k-points): 21 s on 4 vCPUs (AMD EPYC).", "r²SCAN single point (32 atoms, 48 k-points): 17 s on 16 vCPUs (AMD EPYC).", "r²SCAN single point with band energies, 2 runs (32 atoms, 12 k-points): 23 s (bands at 20 k-points) and 31 s (bands at 28 k-points) on 16 vCPUs (AMD EPYC).", "r²SCAN+SOC single point with band energies (32 atoms, 12 k-points, with a search for the band edges over many further k-points): 34 s on 16 vCPUs (AMD EPYC).", "Together these used 29 vCPU-minutes."]}}